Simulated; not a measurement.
{"formula": "Sr3YbRhO6", "space_group": "R-3c", "property": "electric field gradients and quadrupole couplings", "method": {"name": "r²SCAN", "program": "dft", "known_error": "In our tests on 74 crystals, none a known magnet or with a U, 83 quadrupole couplings lay typically 10% from the measured ones, but small ones can be far off, and in four salts with nearly degenerate d orbitals Fe's Mössbauer splittings were mostly 1.6 to 3 times too large."}, "notes": ["The gradients are for atoms at rest. Vzz is the tensor's principal value of largest size. A coupling is the size of eQVzz/h, for the isotope's tabulated quadrupole moment Q (Stone, IAEA, INDC(NDS)-0833, 2021).", "Spin–orbit coupling is left out, which can move the gradients at and beside Yb. In our tests it moved some heavy elements' by next to nothing, and Bi's in Bi₂Se₃ by over half.", "The gradients are those of the magnetic state, whose order, uneven filling of the orbitals or slight distortion can give a site a gradient or an asymmetry that the structure's symmetry forbids. Where it makes a site's atoms differ, the largest is given. An NQR line leaves out the hyperfine field of that order, which would split it.", "The remaining notes are on the crystal's structure and ground state.", "r²SCAN binds trivalent Yb too weakly, by about 0.6 eV for each Yb atom beyond its usual error, and divalent YbCl₂ by 0.4, in our tests against measurement. It also puts Yb's filled 4f levels too high, which narrows the gap of a compound of divalent Yb or closes it.", "Beside the open 4f shell of trivalent Ce, Eu or Yb, the gap in r²SCAN usually opens at the 4f levels, and was 4 to 8 times too narrow in our tests on five oxides.", "r²SCAN can choose the wrong magnetic order, or give one to a crystal that really has none."], "structure": {"cell": {"a": 9.757, "c": 11.245}, "sites": [["Sr", "18e", 0.3692, 0, 0.25], ["Yb", "6a", 0, 0, 0.25], ["Rh", "6b", 0, 0, 0], ["O", "36f", 0.0228, 0.1781, 0.387]], "relaxed_in": "r²SCAN", "starting_structure": "a calculated one from the Materials Project"}, "values": {"sites": {"Sr": {"Vzz_1e21_V_per_m2": 4.27, "asymmetry": 0.44, "isotope": "87Sr", "quadrupole_coupling_size_MHz": 31.5, "highest_NQR_line_MHz": 5.17}, "Yb": {"Vzz_1e21_V_per_m2": null}, "Rh": {"Vzz_1e21_V_per_m2": 5.45, "asymmetry": 0.0}, "O": {"Vzz_1e21_V_per_m2": 8.02, "asymmetry": 0.11, "Vzz_axis": "towards a neighbouring Rh", "isotope": "17O", "quadrupole_coupling_size_MHz": 4.96, "highest_NQR_line_MHz": 1.48}}}, "ground_state": {"method": "r²SCAN", "program": "dft", "energy_above_hull_meV_per_atom": 0, "magnetic_order": "antiferromagnetic"}, "notes_on_the_results": {"notes": ["In 10²¹ V/m², Vzz comes out as −15.8 (asymmetry 0.00) at Yb. That isn't given as a value, since the f shell may be partly filled, and this calculation can't be relied on for which of its orbitals are filled.", "Among the atoms of O, Vzz lies along 6 different directions.", "By Löwdin's projections, O's p orbital along the axis of Vzz holds 1.52 electrons, and the two across it 1.71 each on average. These counts move charge from anions to cations, so they compare only between sites with like neighbours, and to about 0.03 electron. In our tests an imbalance of under 0.2 electron followed the gradient poorly."]}, "run_times": {"this_property": ["r²SCAN single point with electric field gradients, 2 runs (22 atoms, 128 k-points, spin-polarised): 92 to 96 s each on 16 vCPUs (AMD EPYC).", "r²SCAN single point (22 atoms, 128 k-points, spin-polarised): 2.4 min on 16 vCPUs (AMD EPYC).", "Together these used 88 vCPU-minutes."]}}